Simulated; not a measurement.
{"formula": "Hf2Ir5Ga", "space_group": "Pbam", "property": "electric field gradients and quadrupole couplings", "method": {"name": "r²SCAN", "program": "dft", "known_error": "These runs use's own PAW data, which differ from the ground state's."}, "notes": ["The gradients are for atoms at rest. Vzz is the tensor's principal value of largest size. A coupling is the size of eQVzz/h, for the isotope's tabulated quadrupole moment Q (Stone, IAEA, INDC(NDS)-0833, 2021). A site's number counts its element's sites in the structure's order.", "Spin–orbit coupling is left out, which can move the gradients at and beside Hf and Ir. In our tests it moved some heavy elements' by next to nothing, and Bi's in Bi₂Se₃ by over half."], "caution": "Some of these results are doubtful; see the notes after them.", "values": {"sites": {"Hf": {"Vzz_1e21_V_per_m2": -4.6, "asymmetry": 0.52, "isotope": "177Hf", "quadrupole_coupling_size_MHz": 375, "highest_NQR_line_MHz": 78.0}, "Ir1": {"Vzz_1e21_V_per_m2": 12.9, "asymmetry": 0.11, "Vzz_axis": "at 59° to its shortest bond (to Ir)", "isotope": "191Ir", "quadrupole_coupling_size_MHz": 254, "highest_NQR_line_MHz": 127}, "Ir2": {"Vzz_1e21_V_per_m2": 12.9, "asymmetry": 0.15, "Vzz_axis": "at 50° to its shortest bond (to Ga)", "isotope": "191Ir", "quadrupole_coupling_size_MHz": 255, "highest_NQR_line_MHz": 128}, "Ir3": {"Vzz_1e21_V_per_m2": -7.05, "asymmetry": 0.14, "Vzz_axis": "at 71° to its shortest bond (to Hf)", "isotope": "191Ir", "quadrupole_coupling_size_MHz": 139, "highest_NQR_line_MHz": 69.8}, "Ga": {"Vzz_1e21_V_per_m2": -4.47, "asymmetry": 0.7, "isotope": "69Ga", "quadrupole_coupling_size_MHz": 18.5, "highest_NQR_line_MHz": 9.96}}}, "structure": {"cell": {"a": 5.537, "b": 11.006, "c": 4.043}, "sites": [["Hf", "4g", 0.2001, 0.1361, 0], ["Ir", "2b", 0, 0, 0.5], ["Ir", "4g", 0.2021, 0.3864, 0], ["Ir", "4h", 0.0474, 0.7524, 0.5], ["Ga", "2d", 0, 0.5, 0.5]], "relaxed_in": "r²SCAN", "starting_structure": "a guess, made by putting other elements into another crystal's structure, and relaxing or resizing it with learned potentials"}, "ground_state": {"method": "r²SCAN", "program": "dft", "energy_above_hull_meV_per_atom": 0, "magnetic_order": "none"}, "notes_on_the_results": {"notes": ["By Löwdin's projections in the DFT code, Ir1's d orbitals hold 8.00 electrons, and dxy + dx²−y² − (dxz + dyz)/2 − dz² is −0.12, with z along the axis of Vzz; Ir2's d orbitals hold 8.00 electrons, and dxy + dx²−y² − (dxz + dyz)/2 − dz² is −0.01, with z along the axis of Vzz; Ir3's d orbitals hold 7.96 electrons, and dxy + dx²−y² − (dxz + dyz)/2 − dz² is +0.04, with z along the axis of Vzz. These counts move charge from anions to cations, so they compare only between sites with like neighbours, and to about 0.03 electron. A positive imbalance makes Vzz more positive, but uneven p orbitals, which aren't counted, often outweigh it.", "The gradient at Ir1, Ir2 and Ir3 is less sure than the known error says.", "At Hf and Ga, a coarser mesh of k-points may change the gradient by up to a quarter, or by 0.04 × 10²¹ V/m² where it is small."]}, "run_times": {"this_property": ["r²SCAN single point with electric field gradients (16 atoms, 704 k-points): 3.6 min on 4 vCPUs (Intel Xeon).", "r²SCAN single point with electric field gradients on a coarser k-mesh as a check (16 atoms, 378 k-points): 58 s on 4 vCPUs (Intel Xeon).", "r²SCAN single point (16 atoms, 378 k-points): 25 s on 16 vCPUs (AMD EPYC).", "Together these used 25 vCPU-minutes."]}}